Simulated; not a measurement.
{"formula": "Co2Rh3Pt2", "space_group": "Cmmm", "property": "electric field gradients and quadrupole couplings", "method": {"name": "r²SCAN", "program": "dft", "known_error": "These runs use the DFT code's usual PAW data, as the ground state did."}, "notes": ["The gradients are for atoms at rest. Vzz is the tensor's principal value of largest size. A coupling is the size of eQVzz/h, for the isotope's tabulated quadrupole moment Q (Stone, IAEA, INDC(NDS)-0833, 2021). A site's number counts its element's sites in the structure's order.", "Spin–orbit coupling is left out, which can move the gradients at and beside Pt. In our tests it moved some heavy elements' by next to nothing, and Bi's in Bi₂Se₃ by over half.", "We haven't compared a gradient at Pt with measurement, so the known error doesn't cover it.", "The gradients are those of the magnetic state, whose order, uneven filling of the orbitals or slight distortion can give a site a gradient or an asymmetry that the structure's symmetry forbids. Where it makes a site's atoms differ, the largest is given. An NQR line leaves out the hyperfine field of that order, which would split it.", "The remaining notes are on the crystal's structure and ground state.", "r²SCAN puts the magnetic metals Cr, Fe and Co too low in energy beside many of their compounds, so one that has been made can seem unstable, most of all where that element is among its competing phases.", "r²SCAN can give a metal moments that are too large, or that the real one lacks, and can choose the wrong order."], "caution": "Some of these results are doubtful; see the notes after them.", "values": {"sites": {"Co": {"Vzz_1e21_V_per_m2": 4.04, "asymmetry": 0.04, "isotope": "59Co", "quadrupole_coupling_size_MHz": 41.0, "highest_NQR_line_MHz": 8.79}, "Rh1": {"Vzz_1e21_V_per_m2": -1.22, "asymmetry": 0.15}, "Rh2": {"Vzz_1e21_V_per_m2": 1.11, "asymmetry": 0.03}, "Pt": {"Vzz_1e21_V_per_m2": -5.36, "asymmetry": 0.84, "Vzz_axis": "along a (towards a neighbouring Pt)"}}}, "structure": {"cell": {"a": 2.691, "b": 26.559, "c": 2.698}, "sites": [["Co", "4i", 0, 0.138, 0], ["Rh", "2a", 0, 0, 0], ["Rh", "4j", 0, 0.4281, 0.5], ["Pt", "4j", 0, 0.2949, 0.5]], "relaxed_in": "r²SCAN", "starting_structure": "a calculated one from the Alexandria database"}, "ground_state": {"method": "r²SCAN", "program": "dft", "energy_above_hull_meV_per_atom": 73, "magnetic_order": "antiferromagnetic"}, "notes_on_the_results": {"notes": ["By Löwdin's projections in the DFT code, Pt's d orbitals hold 9.01 electrons, and dxy + dx²−y² − (dxz + dyz)/2 − dz² is +0.04, with z along the axis of Vzz. These counts move charge from anions to cations, so they compare only between sites with like neighbours, and to about 0.03 electron. A positive imbalance makes Vzz more positive, but uneven p orbitals, which aren't counted, often outweigh it.", "The gradient at Pt is what is left of large parts that cancel.", "At Co, Rh1 and Rh2, a coarser mesh of k-points may change the gradient by up to a quarter, or by 0.04 × 10²¹ V/m² where it is small.", "Where the asymmetry is near 1, Vzz's sign and axis say little."]}, "run_times": {"this_property": ["r²SCAN single point with electric field gradients (14 atoms, 988 k-points, spin-polarised): 3.4 min on 16 vCPUs (Intel Xeon).", "r²SCAN single point with electric field gradients on a coarser k-mesh as a check (14 atoms, 450 k-points, spin-polarised): 2.3 min on 16 vCPUs (Intel Xeon).", "r²SCAN single point (14 atoms, 450 k-points, spin-polarised): 4.8 min on 16 vCPUs (AMD EPYC).", "Together these used 2.8 vCPU-hours."]}}